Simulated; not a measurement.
{"material": "ZrO2 with Ce on 12.5% of the cation sites, with the dopants clustered on neighbouring sites, stress-free", "series": ["ZrO2 with 4 Ce on cation sites, in a cell of 32 formula units, stress-free: the dopants' arrangement changes", "ZrO2 with 4 X on cation sites, in a cell of 32 formula units, with the dopants clustered on neighbouring sites, stress-free: the element X changes"], "method": "Plane-wave PAW DFT in our DFT code, with static nuclei, in a neutral periodic cell of 32 formula units, Zr28Ce4O64. Structures were searched with the learned potential PET-MAD, which also proposed the steps, and relaxed on r²SCAN+rVV10's forces at the k-point (¼, ¼, ¼). Values in r²SCAN, PBEsol and LDA are each relaxed again in that functional, on its own lattice, and HSE06's are single points on the r²SCAN+rVV10 structures. Energies, gaps and charges are taken on four k-points that include Γ, after a search for lower electronic states, which also tries spin in the main method, and in the others if the gap is narrow. A gap is between the last filled and the first empty level there, a defect's included. The smooth cutoff is centred at 570 eV, or 510 eV in HSE06. The cell's edges are free and its angles held. The polar phase's long axis is a, its polar and spacer layers alternate along b, and its polar axis is c. Space groups are those of the pure oxides. The starting state was tested for a plateau by relaxing its atoms further, towards 0.001 eV/Å, and then its cell if they moved, and any fall of over 0.5 meV per formula unit was kept. The reversed states and any minimum on a route weren't tested so. Coordinations are Hoppe's effective ones, with their weighted bond lengths. The dopants' and vacancies' sites aren't searched again in the reversed state, so it can differ in energy. Uniform reversal is a climbing elastic band on which the rows of anions along c are held in step, as is the ions' net shift along a and b. The atoms are otherwise free. A barrier is its top over the starting state. That top wasn't tested for a second unstable direction, so a lower way may lie beside it. The polarisation is half the charge that a reversal moves along c, by Berry phases. Those phases, and the images' and the reversed state's energies, are at (¼, ¼, ¼). The steepest slope is the field along c at which the band's own path would run downhill throughout. Nothing is relaxed in a field, so it only estimates the intrinsic coercive field. Real films switch by nuclei and moving walls, at lower fields. The free path holds no atoms, and its barrier depends on the cell's size. It was searched with PET-MAD, on which its way between the saddles rests. The other methods have only the saddle that is highest in the main one.", "known_errors": ["The checks against measurements give mean differences, for r²SCAN+rVV10 unless another method is named. Our marks were set beforehand. A value's is in brackets, and changes between compositions or stresses have to be within 50% of their size, with 80% going the right way.", "The polarisation by the tetragonal route, against spontaneous ones inferred from Y-doped HfO2 films: 12% off on 3 values (mark 20%). This met our marks.", "That polarisation, against √3 times the remanent one of (111) HfO2 films with Ce, Y or Zr: 2.1 times as large on 5 values (mark 20%); the changes are 46% off; 2 of 2 go the right way. This missed our marks. A remanent value counts only the part of a film that is polar and switches.", "The steepest slope of a uniform reversal's energy against its polarisation, on the route where it's least, against the coercive fields along c of (111) HfO2 films with Ce, Y or Zr: 7.7 times as large on 5 values (mark 50%). This missed our marks. Films switch by nuclei and moving walls.", "Barriers have no measured values. Other dopants weren't checked, nor the effects of vacancies or strain.", "VASP's r²SCAN+rVV10 differs by 4% on 22 barriers (of 74 meV per formula unit on average).", "In undoped crystals, on 24 barriers (of 106 meV per formula unit on average), the differences from the RPA are 5% for r²SCAN+rVV10, 7% for r²SCAN, 5% for PBEsol, 9% for LDA and 12% for HSE06.", "The free path is searched twice, the second time harder, and the lower sound one is kept. ", "Our DFT code warns that the Berry phases' mesh is coarse, but 2×2×4 k-points changed 15 polarisations by 0.3% at most.", "Another quasi-random arrangement of the dopants changed 48 uniform barriers by 11% on average, and 37 meV per formula unit at most."], "starting_state": {"r²SCAN+rVV10": {"a_b_c_A": [5.304, 5.114, 5.141], "volume_per_cation_site_A3": 34.87, "by_element": {"Ce": {"coordination": 6.8, "bond_A": 2.271, "bader_charge_e": 2.42}, "Zr": {"coordination": 6.7, "bond_A": 2.15, "bader_charge_e": 2.69}, "O": {"coordination": 3.4, "bond_A": 2.161, "bader_charge_e": -1.33}}, "mean_anion_shifts_from_fluorite_A": {"tetragonal_along_a": 0.343, "polar_along_c": 0.262, "antipolar_along_c": 0.26}}, "gap_eV": {"r²SCAN+rVV10": 2.32, "HSE06": 3.87}}, "uniform_reversal": {"by the tetragonal structure": {"motion": "The threefold oxygens go back through their fluorite sites, and the same layers end polar.", "barrier_meV_per_formula_unit": {"r²SCAN+rVV10": 21.6, "r²SCAN": 22.0, "PBEsol": 19.5, "HSE06": 22.3}, "polarisation_uC_per_cm2": {"r²SCAN+rVV10": 47.0, "r²SCAN": 45.0, "PBEsol": 47.3, "LDA": 48.4}, "steepest_slope_as_a_field_there_and_back_MV_per_cm": {"r²SCAN+rVV10": [6.8, 6.8], "r²SCAN": [6.7, 6.7], "PBEsol": [6.3, 6.4], "LDA": [7.2, 7.2]}, "reversed_state's_energy_meV_per_formula_unit": {"r²SCAN+rVV10": 0.0, "r²SCAN": 0.0, "PBEsol": 0.0, "LDA": 0.0}, "r²SCAN+rVV10": {"tetragonal_minimum": "yes", "anions'_mean_travel_against_the_cations_A": 0.524, "effective_charge_of_an_anion_over_that_travel_e": -1.95, "images": {"charge_switched_uC_per_cm2": [0.0, 6.3, 12.4, 18.3, 23.4, 34.3, 46.9, 59.8, 70.7, 75.8, 81.6, 87.7, 94.1], "energy_meV_per_formula_unit": [0.0, 12.8, 19.8, 21.6, 14.5, 7.1, 21.6, 19.7, 12.9, 0.0], "largest_force_left_eV_per_A": 0.04}}, "top": {"r²SCAN+rVV10": {"a_b_c_A": [5.276, 5.133, 5.142], "volume_per_cation_site_A3": 34.81, "by_element": {"Ce": {"coordination": 7.3, "bond_A": 2.289, "bader_charge_e": 2.42}, "Zr": {"coordination": 6.4, "bond_A": 2.143, "bader_charge_e": 2.69}, "O": {"coordination": 3.2, "bond_A": 2.158, "bader_charge_e": -1.33}}, "mean_anion_shifts_from_fluorite_A": {"tetragonal_along_a": 0.292, "polar_along_c": -0.123, "antipolar_along_c": -0.098}}, "gap_eV": {"r²SCAN+rVV10": 2.51, "HSE06": 4.02}}}, "with the layers changing roles": {"motion": "The spacer layers turn polar as the polar ones turn into spacers. Halfway is the Pbcn structure, or the tetragonal one where the antipolar shift vanishes.", "barrier_meV_per_formula_unit": {"r²SCAN+rVV10": 21.7, "r²SCAN": 22.1, "PBEsol": 19.7, "HSE06": 22.3}, "polarisation_uC_per_cm2": {"r²SCAN+rVV10": 45.9, "r²SCAN": 43.9, "PBEsol": 45.8, "LDA": 46.0}, "steepest_slope_as_a_field_there_and_back_MV_per_cm": {"r²SCAN+rVV10": [6.7, 4.3], "r²SCAN": [6.4, 4.2], "PBEsol": [6.4], "LDA": [5.7, 6.6]}, "reversed_state's_energy_meV_per_formula_unit": {"r²SCAN+rVV10": 7.9, "r²SCAN": 7.3, "PBEsol": 6.8, "LDA": 6.6}, "antipolar_shift_near_halfway_A": {"r²SCAN+rVV10": 0.0, "r²SCAN": 0.01, "PBEsol": 0.0, "LDA": 0.0}, "r²SCAN+rVV10": {"anions'_mean_travel_against_the_cations_A": 0.511, "effective_charge_of_an_anion_over_that_travel_e": -1.96, "images": {"charge_switched_uC_per_cm2": [0.0, 5.5, 10.8, 16.6, 23.7, 29.5, 37.5, 47.6, 57.8, 70.1, 71.3, 74.6, 80.6, 86.2, 91.9], "energy_meV_per_formula_unit": [0.0, 3.1, 10.3, 17.9, 21.7, 19.4, 12.6, 8.4, 13.0, 20.4, 20.4, 19.7, 15.2, 10.2, 7.9], "largest_force_left_eV_per_A": 0.08}}, "top": {"r²SCAN+rVV10": {"a_b_c_A": [5.279, 5.133, 5.142], "volume_per_cation_site_A3": 34.83, "by_element": {"Ce": {"coordination": 7.3, "bond_A": 2.29, "bader_charge_e": 2.42}, "Zr": {"coordination": 6.4, "bond_A": 2.143, "bader_charge_e": 2.69}, "O": {"coordination": 3.2, "bond_A": 2.158, "bader_charge_e": -1.33}}, "mean_anion_shifts_from_fluorite_A": {"tetragonal_along_a": 0.292, "polar_along_c": 0.122, "antipolar_along_c": 0.098}}, "gap_eV": {"r²SCAN+rVV10": 2.5, "HSE06": 4.0}}}, "across the cation planes": {"motion": "The threefold oxygens go on through a plane of cations, by the Pbcm structure. That moves charge the opposite way to the other two routes.", "barrier_meV_per_formula_unit": {"r²SCAN+rVV10": 131.4, "r²SCAN": 144.8, "PBEsol": 137.0, "LDA": 134.1, "HSE06": 165.4}, "polarisation_uC_per_cm2": {"r²SCAN+rVV10": 71.1, "r²SCAN": 72.5, "PBEsol": 71.5, "LDA": 72.2}, "steepest_slope_as_a_field_there_and_back_MV_per_cm": {"r²SCAN+rVV10": [13.1, 13.1], "r²SCAN": [14.1, 14.1], "PBEsol": [14.0, 14.0], "LDA": [14.2, 14.2]}, "reversed_state's_energy_meV_per_formula_unit": {"r²SCAN+rVV10": 0.0, "r²SCAN": 0.0, "PBEsol": 0.0, "LDA": 0.1}, "r²SCAN+rVV10": {"anions'_mean_travel_against_the_cations_A": 0.761, "effective_charge_of_an_anion_over_that_travel_e": -2.03, "images": {"charge_switched_uC_per_cm2": [0.0, 9.0, 19.9, 34.2, 51.6, 71.2, 90.7, 108.1, 122.4, 133.3, 142.2], "energy_meV_per_formula_unit": [0.0, 7.6, 31.7, 71.5, 113.6, 131.4, 113.5, 71.2, 31.4, 7.5, 0.0], "largest_force_left_eV_per_A": 0.06}}, "top": {"r²SCAN+rVV10": {"a_b_c_A": [5.335, 5.056, 5.037], "volume_per_cation_site_A3": 33.96, "by_element": {"Ce": {"coordination": 6.4, "bond_A": 2.258, "bader_charge_e": 2.4}, "Zr": {"coordination": 6.1, "bond_A": 2.133, "bader_charge_e": 2.67}, "O": {"coordination": 3.0, "bond_A": 2.132, "bader_charge_e": -1.32}}, "mean_anion_shifts_from_fluorite_A": {"tetragonal_along_a": 0.378, "polar_along_c": 0.63, "antipolar_along_c": 0.63}}, "gap_eV": {"r²SCAN+rVV10": 2.31, "HSE06": 3.88}}}}, "easiest_uniform_route": {"r²SCAN+rVV10": "by the tetragonal structure or with the layers changing roles (within 2 meV)", "r²SCAN": "by the tetragonal structure or with the layers changing roles (within 2 meV)", "PBEsol": "by the tetragonal structure or with the layers changing roles (within 2 meV)", "HSE06": "by the tetragonal structure or with the layers changing roles (within 2 meV)"}, "lowest_free_path_found": {"search": "PET-MAD relaxed 14 paths, towards 3 reversed states. The one that was kept, by its r²SCAN+rVV10 top, began as the route with the layers changing roles, taken as a moving front. It has 2 high summits in PET-MAD, of which r²SCAN+rVV10 refined 1.", "barrier_meV_per_formula_unit": {"r²SCAN+rVV10": 20.5, "r²SCAN": 21.2, "PBEsol": 18.4, "LDA": 13.0, "HSE06": 21.6}, "r²SCAN+rVV10": {"barrier_eV_per_cell": 0.66, "barrier_over_the_lowest_uniform_one": 0.95, "rows_of_oxygen_at_the_top": {"under a fifth of the way": 8, "on their way": 8, "over four fifths of the way": 0}}, "top": {"r²SCAN+rVV10": {"a_b_c_A": [5.275, 5.131, 5.144], "volume_per_cation_site_A3": 34.81, "by_element": {"Ce": {"coordination": 7.4, "bond_A": 2.294, "bader_charge_e": 2.42}, "Zr": {"coordination": 6.4, "bond_A": 2.143, "bader_charge_e": 2.69}, "O": {"coordination": 3.2, "bond_A": 2.159, "bader_charge_e": -1.33}}, "mean_anion_shifts_from_fluorite_A": {"tetragonal_along_a": 0.29, "polar_along_c": 0.121, "antipolar_along_c": 0.097}}, "gap_eV": {"r²SCAN+rVV10": 2.5, "HSE06": 4.0}}}, "changes": {"from": "ZrO2 with Ce on 12.5% of the cation sites, stress-free", "the barrier to uniform reversal by the tetragonal structure, in meV per formula unit": {"r²SCAN": -2.5, "PBEsol": -2.8, "HSE06": -2.0, "methods_agree_on_the_sign": "too close to tell"}, "the barrier to uniform reversal with the layers changing roles, in meV per formula unit": {"r²SCAN+rVV10": -3.0, "r²SCAN": -2.5, "PBEsol": -2.5, "HSE06": -1.7, "methods_agree_on_the_sign": "too close to tell"}, "the barrier to uniform reversal across the cation planes, in meV per formula unit": {"r²SCAN+rVV10": 2.2, "r²SCAN": 2.9, "PBEsol": 1.9, "LDA": 0.6, "HSE06": 3.4, "methods_agree_on_the_sign": "too close to tell"}, "the barrier on the lowest free path found, in meV per formula unit": {"r²SCAN+rVV10": -1.5, "r²SCAN": -1.3, "PBEsol": -1.5, "LDA": -1.7, "HSE06": -0.7, "methods_agree_on_the_sign": "too close to tell"}, "the polarisation that reverses by the tetragonal structure, in μC/cm²": {"r²SCAN+rVV10": -0.7, "r²SCAN": -0.7, "PBEsol": -0.7, "LDA": -0.9, "methods_agree_on_the_sign": "yes"}, "the polarisation that reverses across the cation planes, in μC/cm²": {"r²SCAN+rVV10": 0.4, "r²SCAN": 0.4, "PBEsol": 0.5, "LDA": 0.6, "methods_agree_on_the_sign": "yes"}}, "r²SCAN+rVV10_structure_at_the_top_by_the_tetragonal_structure": {"cell_A": [[10.553, 0.0, 0.0], [0.0, 10.265, 0.0], [0.0, 0.0, 10.284]], "fractional_positions": {"Ce": "0.9960 0.9988 0.0172; 0.0012 0.2535 0.2712; 0.2544 0.9987 0.2729; 0.2512 0.2568 0.0143", "Zr": "0.9918 0.0019 0.5255; 0.0021 0.2520 0.7678; 0.9920 0.5066 0.0213; 0.9899 0.5073 0.5284; 0.0066 0.7452 0.2775; 0.0069 0.7441 0.7746; 0.2563 0.0031 0.7722; 0.2420 0.2455 0.5258; 0.2588 0.5051 0.2759; 0.2611 0.5083 0.7734; 0.2465 0.7455 0.0252; 0.2421 0.7447 0.5282; 0.4977 0.9978 0.0229; 0.4919 0.0060 0.5267; 0.5075 0.2463 0.2775; 0.5095 0.2440 0.7763; 0.4978 0.5021 0.0295; 0.4905 0.5030 0.5272; 0.5100 0.7455 0.2770; 0.5084 0.7459 0.7776; 0.7558 0.0004 0.2761; 0.7544 0.0023 0.7723; 0.7406 0.2424 0.0283; 0.7420 0.2469 0.5261; 0.7576 0.5030 0.2776; 0.7547 0.5016 0.7790; 0.7420 0.7454 0.0259; 0.7390 0.7453 0.5274", "O": "0.1353 0.1243 0.1444; 0.1068 0.1163 0.4059; 0.1465 0.1164 0.6466; 0.1093 0.1261 0.8854; 0.0995 0.3807 0.1257; 0.1697 0.3620 0.3771; 0.0798 0.3557 0.6153; 0.1530 0.3736 0.8626; 0.1523 0.6234 0.1503; 0.1001 0.6119 0.3981; 0.1435 0.6156 0.6495; 0.1049 0.6240 0.9007; 0.1014 0.8607 0.1393; 0.1560 0.8519 0.3883; 0.0838 0.8602 0.6328; 0.1576 0.8675 0.8837; 0.4010 0.1306 0.1453; 0.3616 0.1399 0.4015; 0.3955 0.1352 0.6476; 0.3643 0.1239 0.8906; 0.3524 0.3943 0.1376; 0.4180 0.3925 0.3793; 0.3335 0.3930 0.6277; 0.4091 0.3840 0.8830; 0.4016 0.6345 0.1473; 0.3518 0.6339 0.3992; 0.3951 0.6360 0.6488; 0.3564 0.6305 0.8990; 0.3499 0.8838 0.1199; 0.4165 0.8845 0.3825; 0.3320 0.8928 0.6236; 0.4102 0.8845 0.8742; 0.6423 0.1119 0.1465; 0.6042 0.1125 0.3967; 0.6438 0.1180 0.6476; 0.6074 0.1172 0.8973; 0.5928 0.3578 0.1278; 0.6646 0.3553 0.3752; 0.5839 0.3598 0.6275; 0.6598 0.3615 0.8799; 0.6487 0.6134 0.1467; 0.6032 0.6126 0.3976; 0.6445 0.6155 0.6491; 0.6045 0.6171 0.8985; 0.5921 0.8581 0.1308; 0.6647 0.8558 0.3778; 0.5845 0.8617 0.6308; 0.6577 0.8643 0.8835; 0.8788 0.1291 0.1458; 0.8492 0.1295 0.4018; 0.8948 0.1316 0.6462; 0.8519 0.1350 0.8910; 0.8425 0.3846 0.1319; 0.9030 0.3978 0.3880; 0.8345 0.3863 0.6347; 0.9099 0.3901 0.8792; 0.8990 0.6281 0.1491; 0.8514 0.6392 0.3971; 0.8931 0.6344 0.6493; 0.8528 0.6308 0.8994; 0.8404 0.8771 0.1334; 0.9168 0.8950 0.3723; 0.8311 0.8927 0.6198; 0.9005 0.8810 0.8672"}}, "run_times": ["tighter r²SCAN+rVV10 relaxations of the phases in our DFT code, 4 runs (96 atoms): 62 to 149 s each on 8 vCPUs (AMD EPYC, Intel Xeon).", "one route's r²SCAN+rVV10 relaxations and elastic bands in our DFT code, with starts and steps from PET-MAD, 3 runs (96 atoms): 1,270 to 1,719 s each on 8 vCPUs (AMD EPYC, Intel Xeon).", "a search for paths with PET-MAD, and its r²SCAN+rVV10 saddles in our DFT code, 2 runs (96 atoms): 1,349 to 2,009 s each on 16 vCPUs (Intel Xeon).", "r²SCAN+rVV10 single points in our DFT code, with a search for lower electronic states and Bader charges (96 atoms): 2,143 s on 8 vCPUs (Intel Xeon).", "the phases, bands and saddle relaxed again in r²SCAN, in our DFT code, with steps from PET-MAD (96 atoms): 3,901 s on 8 vCPUs (Intel Xeon).", "tighter r²SCAN relaxations of the phases in our DFT code (96 atoms): 312 s on 8 vCPUs (Intel Xeon).", "r²SCAN single points in our DFT code, with a search for lower electronic states (96 atoms): 1,055 s on 8 vCPUs (Intel Xeon).", "the phases, bands and saddle relaxed again in PBEsol, in our DFT code, with steps from PET-MAD (96 atoms): 3,102 s on 8 vCPUs (Intel Xeon).", "tighter PBEsol relaxations of the phases in our DFT code (96 atoms): 190 s on 8 vCPUs (AMD EPYC).", "PBEsol single points in our DFT code, with a search for lower electronic states (96 atoms): 820 s on 8 vCPUs (Intel Xeon).", "the phases, bands and saddle relaxed again in LDA, in our DFT code, with steps from PET-MAD (96 atoms): 4,996 s on 8 vCPUs (Intel Xeon).", "tighter LDA relaxations of the phases in our DFT code (96 atoms): 255 s on 8 vCPUs (Intel Xeon).", "LDA single points in our DFT code, with a search for lower electronic states (96 atoms): 930 s on 8 vCPUs (Intel Xeon).", "HSE06 single points in our DFT code, with a search for lower electronic states (96 atoms): 4,867 s on 16 vCPUs (Intel Xeon).", "r²SCAN+rVV10 single points in our DFT code, with a search for lower electronic states and Berry phases (96 atoms): 2,600 s on 8 vCPUs (AMD EPYC).", "r²SCAN single points in our DFT code, with a search for lower electronic states and Berry phases (96 atoms): 2,760 s on 8 vCPUs (Intel Xeon).", "PBEsol single points in our DFT code, with a search for lower electronic states and Berry phases (96 atoms): 2,617 s on 8 vCPUs (Intel Xeon).", "LDA single points in our DFT code, with a search for lower electronic states and Berry phases (96 atoms): 1,824 s on 8 vCPUs (Intel Xeon)."]}